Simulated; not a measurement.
{"formula": "SrYSi2", "space_group": "Amm2", "property": "magnetic ground state among collinear orders", "method": {"name": "r²SCAN", "program": "dft", "known_error": "On metals with no moment on V to Ni or in an f shell in our tests, it told rightly whether a magnet has a net moment or is an antiferromagnet in 4 of 7, gave moments to 7 of 18 that have no magnetic order, and made weak magnets' moments several times too large. Its competing phases and elements may have used any of our builds. Put on one zero, their energies agreed within 0.13 meV per atom in nine of ten, but about one magnetic run in fifty ended in another state."}, "notes": ["The moments are spins alone, and a site's is that within a sphere whose radius is about 0.4 of its atom's shortest bond."], "caution": "Some of these results are doubtful; see the notes after them.", "structure": {"cell": {"a": 3.908, "b": 4.477, "c": 11.213}, "sites": [["Sr", "2a", 0, 0, 0], ["Y", "2b", 0.5, 0, 0.2801], ["Si", "2a", 0, 0, 0.7209], ["Si", "2b", 0.5, 0, 0.5868]], "relaxed_in": "r²SCAN", "starting_structure": "a calculated one from the Open Quantum Materials Database"}, "values": {"magnetic_order": "antiferromagnetic", "kind_of_order_is_decided_in_this_method": true, "net_moment_μB_per_formula_unit": 0.0, "site_moments_μB": {"Sr": [0.04, -0.04], "Y": [0.12, -0.12]}, "list_of_orders": [{"order": "the ground state's order", "energy_meV_per_magnetic_atom": -15.9}, {"order": "parallel spins", "energy_meV_per_magnetic_atom": -13.0}, {"order": "no moments", "energy_meV_per_magnetic_atom": 0}]}, "ground_state": {"method": "r²SCAN", "program": "dft", "energy_above_hull_meV_per_atom": 103}, "notes_on_the_results": {"notes": ["By their coarse meshes of k-points, the list's energies can be several meV off.", "Spins are parallel out to 5.94 Å, and opposed in all of the Y–Y pairs at 6.04 Å and in all at 7.19 Å. The spins form alternating (001) layers, 5.6 Å apart. Only some starts reach its moments, and DFT often gives such a metal moments that the real one lacks, so this one's may not be real.", "This is the lowest state found from six collinear starts. The list's distances and energies, per Y, are from rougher runs with fewer k-points, on the structure relaxed from parallel spins. With the two compared states relaxed and with the full k-points, this state lies 7.5 meV per Y below parallel spins. Most of the moment lies outside the spheres of the atoms that count as magnetic, so these energies aren't couplings between those atoms' spins."]}}